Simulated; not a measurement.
{"formula": "SrIn2Bi2", "space_group": "Cmcm", "property": "optical response and colour of a metal", "method": {"name": "r²SCAN+rVV10", "program": "dft", "known_error": "In our tests on 21 metals, its reflectance near 633 nm missed the measured one by 4 percentage points in the median, but by 19 to 28 in copper, TiN and AuAl₂, and in an earlier test by 38 in VN."}, "notes": ["The spectrum is that of independent particles, without local fields or spin–orbit coupling. The free electrons' damping isn't calculated, but taken as 0.1 eV. The transitions between bands are smeared by 0.1 eV, and their lifetimes, which would smooth peaks and dips, are left out.", "A reflectance is a flat surface's at normal incidence, and the colour is that of its mirror reflection in daylight. They and ε are means over polarisations. The film is free-standing and has that mean ε, and the sunlight is AM1.5G. The sphere is far smaller than the wavelength, and a value for a range is a mean over photon energy. The dip is the lowest clear local minimum from 390 to 750 nm, and its place is only rough.", "The lowest plasmon is taken as the first energy at which ε₁ rises through zero with an ε₂ under 2, or under 5 if that zero is sharp. The strongest peak of energy loss can lie far higher. Over 8 eV ε₁ often grazes zero, so the plasmon can be many eV wide, and another zero could have counted. Its energy hasn't been tested against measurement."], "caution": "The crystal's structure or ground state is in some doubt; see the notes after the results.", "values": {"unscreened_plasma_energy_of_free_electrons_eV": 4.63, "least_unscreened_plasma_energy_over_polarisations_eV": 1.57, "polarisation_of_plasmon_and_onset": "along a", "lowest_plasmon_eV": 12.18, "interband_onset_eV": null, "reflectance_percent": {"450 nm": 67, "550 nm": 65, "633 nm": 61, "650 nm": 60}, "permittivity_at_633_nm": {"ε1": 0.19, "ε2": 24}, "dip_in_reflectance": {"wavelength_nm": 650, "reflectance_percent": 60}, "interband_ε2": {"0.5 eV": 75, "0.75 eV": 52, "1 eV": 41, "1.25 eV": 23, "1.5 eV": 20, "2 eV": 25, "3 eV": 14, "5 eV": 4.1}, "colour_CIELAB": {"L*": 84, "a*": 0, "b*": -2, "C*": 2}, "sunlight_absorbed_by_an_opaque_piece_percent": 32, "daylight_through_a_10_nm_film_percent": 17, "width_of_hyperbolic_range_eV": 0.0, "absorption_of_a_small_sphere_in_water_um2_per_um3": {"400 to 700 nm": 13, "700 to 1350 nm": 4.0}, "mean_interband_ε2_from_800_to_2500_nm": 39}, "structure": {"cell": {"a": 4.655, "b": 28.782, "c": 4.616}, "sites": [["Sr", "4c", 0, 0.1564, 0.25], ["In", "4c", 0, 0.5442, 0.25], ["In", "4c", 0, 0.9595, 0.25], ["Bi", "4c", 0, 0.3785, 0.25], ["Bi", "4c", 0, 0.7488, 0.25]], "relaxed_in": "r²SCAN+rVV10", "starting_structure": "a calculated one from the Alexandria database"}, "ground_state": {"method": "r²SCAN+rVV10", "program": "dft", "energy_above_hull_meV_per_atom": 89, "magnetic_order": "none"}, "notes_on_the_results": {"notes": ["The free electrons' plasma energy is 4.63 eV (5.6 along a, 1.6 along b and 5.5 along c). The plasmon is given for light polarised along a, where the crystal conducts best. With the transitions between bands, the lowest plasmon lies at 12.18 eV, where that polarisation's ε₁ rises through zero and ε₂, with the free electrons' part, is 0.40.", "Up to 8 eV, the mean ε₂ of the transitions between bands has a local peak of 27 at 2.1 eV. For light polarised along a, the ε₂ of the transitions between bands is already over 1 at 0.3 eV, the lowest energy that is looked at, so no onset is given. A clear window, in which it stays under 1 just above the plasmon, is looked for only where the plasmon lies under 5 eV.", "At 633 nm, by axis, ε is −10 + 22i along a, 17 + 32i along b and −6.2 + 18i along c. Depending on the polarisation, it reflects 65% along a, 57% along b and 60% along c, a contrast of 9 points by the unrounded values.", "The absorption of a small sphere of it in water has no strong, clear peak between 0.5 and 5 eV, but rises to 132 μm² per μm³ by 5 eV. The sphere's plasmon needs ε₁ near −3.5 and a small ε₂.", "From 0.3 eV, the lowest energy that is looked at, to 2.21 eV, ε₁ is negative for one polarisation and positive for another. But to count as hyperbolic it has to be larger in size than ε₂ in both, and no such range is 0.05 eV wide. Within that stretch it comes nearest at 1.52 eV, where ε is −15 + 19i along a, 17 + 24i along b and −17 + 19i along c.", "The remaining notes are on the crystal's structure and ground state.", "The crystal lies 89 meV per atom above another structure of this formula, one built by analogy with a form of SrIn₂As₂, in space group P6_3/mmc."]}, "run_times": {"this_property": ["r²SCAN+rVV10 single point with independent-particle optics (10 atoms, 196 k-points, 162 bands, k·p interpolation between the k-points): 3.0 min on 4 vCPUs (Intel Xeon)."]}}